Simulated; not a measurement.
{"formula": "C7H7CoNO6", "space_group": "C2/c", "property": "Bader charges", "method": {"name": "r²SCAN+rVV10, with Bader's analysis of the density", "program": "our DFT code", "known_error": "In our tests on over 100 crystals, our DFT code's and VASP's mean charges of an element differed by 0.01 e in the median, and by about 0.3 e at most, in perchlorates, where our DFT code's match a calculation with all the electrons."}, "notes": ["Sites are numbered by element in the order of the structure's list, and are given only where an element's atoms differ by 0.05 e or more.", "A Bader charge is not an oxidation state: in a salt it's usually smaller, and in an alloy it also counts how the atoms share the space.", "Our own script averages the atoms' charges, and gives any maximum of the density on a bond between two like atoms of a non-metal or metalloid to those atoms.", "The remaining notes are on the crystal's structure and ground state.", "Without a U, the gap in r²SCAN+rVV10 of a compound with moments on an open d shell can be several times too narrow.", "r²SCAN+rVV10 can choose the wrong magnetic order, or give one to a crystal that really has none."], "values": {"mean_charges_e": {"N": -1.33, "H": 0.42, "Co": 1.42, "C": 0.64, "O": -1.25}, "charges_of_unlike_sites_e": {"H1": 0.14, "H2": 0.64, "H3": 0.63, "H4": 0.13, "C1": -0.03, "C2": 0.55, "C3": -0.01, "C4": 1.72}, "mean_basin_volumes_Å3": {"N": 12.8, "H": 3.1, "Co": 9.4, "C": 8.4, "O": 15.8}}, "structure": {"cell": {"a": 9.773, "b": 11.949, "c": 7.216, "beta": 105.64}, "sites": [["N", "4e", 0, 0.1544, 0.25], ["H", "4e", 0, 0.8301, 0.25], ["H", "8f", 0.0656, 0.3966, 0.6109], ["H", "8f", 0.1132, 0.2718, 0.5975], ["H", "8f", 0.2029, 0.1454, 0.2187], ["Co", "4e", 0, 0.3354, 0.25], ["C", "4e", 0, 0.9208, 0.25], ["C", "8f", 0.1141, 0.0966, 0.2357], ["C", "8f", 0.1201, 0.0198, 0.7401], ["C", "8f", 0.2459, 0.4224, 0.2643], ["O", "8f", 0.0358, 0.3252, 0.5451], ["O", "8f", 0.1306, 0.4764, 0.2215], ["O", "8f", 0.253, 0.1796, 0.6908]], "relaxed_in": "r²SCAN+rVV10", "starting_structure": "a measured one from the Crystallography Open Database"}, "ground_state": {"method": "r²SCAN+rVV10", "program": "our DFT code", "energy_above_hull_meV_per_atom": 146, "magnetic_order": "antiferromagnetic"}, "notes_on_the_results": {"notes": ["The basins leave out 3% of the cell, where the density is under 0.001 electrons per bohr³."]}, "run_times": {"this_property": ["Our DFT code, r²SCAN+rVV10 single point with Bader charges (44 atoms, 96 k-points, spin-polarised): 77 s on 16 vCPUs (AMD EPYC)."]}}